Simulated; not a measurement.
{"formula": "BaIr3Zn2", "space_group": "P6/mmm", "property": "orbital make-up of the electronic states", "method": {"name": "r²SCAN, with Löwdin's projections of the states", "program": "our DFT code", "known_error": "In our tests on 61 crystals, our DFT code and VASP agreed within 0.05 eV on a centre and 1 point on a share nine times in ten, but another choice of orbitals often changes a share by 10 to 60% of itself, and typically moves a centre by 0.1 eV, or by 0.3 for an early metal's d and 0.7 for a metal's p."}, "notes": ["Our DFT code projects the states on free atoms' orbitals, made orthogonal by Löwdin's method, and our own script averages over energy, so counts and shares are approximate.", "A shell's centre is the mean energy of the middle 80% of its filled states, over all its element's atoms, and its marks are the means around their 10% and 90% points. Its count includes its share of the bonds, so a formally empty shell has one too.", "In our tests against measurement (in arXiv:1505.05245 and arXiv:2007.11150), r²SCAN put the d states of Zn and Cd 1.6 to 3.2 eV too high.", "Energies are from the Fermi level, and states are counted down to −12 eV, or −17 for Ba 5p and Zn 3d. A shell may have gaps between its marks, so its centre is a mean and needn't be a level. Weight in a distant band can pull a mark far out, and the centre too.", "Densities of states are of both spins, and are converged to about 5%, except beside narrow peaks and in dips. Those at the Fermi level are averaged over about 0.1 eV, so beside a steep edge they take in its tail.", "The rest of the states lies in shells that aren't named, such as most elements' outer s, or in no orbital, as between the atoms. Most metals' empty p shells aren't projected on, so their neighbours' counts and shares take in part of that weight.", "The empty d shell of Ba is projected on for the shares, and not for the counts.", "The d shell of Ba is wide enough to take in part of the neighbours' states, so its weight at the Fermi level can be too high.", "These states are calculated without spin–orbit coupling, which would split Ba 5p and Ir 5d."], "caution": "The crystal's structure or ground state is in some doubt; see the notes after the results.", "structure": {"cell": {"a": 5.549, "c": 4.071}, "sites": [["Ba", "1a", 0, 0, 0], ["Ir", "3g", 0.5, 0, 0.5], ["Zn", "2c", "1/3", "2/3", 0]], "relaxed_in": "r²SCAN", "starting_structure": "a calculated one from the Alexandria database"}, "values": {"filled_shells": {"Ba 5p": {"electrons_per_atom": 6.0, "centre_eV": -12.66, "lower_mark_eV": -12.9, "upper_mark_eV": -10.9}, "Ir 5d": {"electrons_per_atom": 8.3, "centre_eV": -2.22, "lower_mark_eV": -4.7, "upper_mark_eV": -0.4}, "Zn 3d": {"electrons_per_atom": 9.9, "centre_eV": -7.25, "lower_mark_eV": -7.5, "upper_mark_eV": -6.6}}, "states_at_the_fermi_level_per_eV_per_atom": 0.88, "mean_states_per_eV_per_atom_in_ranges_from_the_fermi_level": {"−1.5 to 0 eV": 1.02, "−0.3 to 0 eV": 0.97, "0 to 0.3 eV": 0.63, "0 to 1.5 eV": 0.44}, "shares_at_the_fermi_level_percent": {"Ir 5d": 88, "Ba 5d": 3, "Zn 3d": 1, "the rest": 8}, "states_at_the_fermi_level_per_eV_per_atom_of_its_element": {"Ba 5d": 0.14, "Ir 5d": 1.55, "Zn 3d": 0.037}}, "ground_state": {"method": "r²SCAN", "program": "our DFT code", "energy_above_hull_meV_per_atom": 86, "magnetic_order": "ferromagnetic"}, "notes_on_the_results": {"notes": ["Within 1.5 eV of the Fermi level the density of states, per eV and atom and averaged over about 0.1 eV, is highest (1.25) at −0.45 eV. Within 1.5 eV of the Fermi level it is lowest (0.29) at the upper end of that range.", "The remaining notes are on the crystal's structure and ground state.", "DFT often gives a metal weak moments that the real one lacks, so this one's may not be real.", "The moments vanish in a run with spin–orbit coupling, so the magnetic order that is given may exist only without it."]}, "run_times": {"this_property": ["Our DFT code, r²SCAN single point with density of states, 2 runs (6 atoms, 576 k-points, 3,136-point k-mesh for the density of states, spin-polarised): 22 to 24 s each on 16 vCPUs (AMD EPYC).", "Of these, the runs added for the analysis of the shells (methods run: r²SCAN) used 5.9 vCPU-minutes.", "Of these, the runs added for the analysis of the Fermi level (methods run: r²SCAN) used 6.4 vCPU-minutes.", "A calculation may also rest on runs that weren't added for it."]}}